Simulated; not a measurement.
{"formula": "Ga4SnSe7", "space_group": "Pc", "property": "relaxed structure and ground state", "method": {"name": "LAK", "program": "VASP 6.6.1", "in_general": "The crystal is relaxed with density functional theory in VASP, a plane-wave PAW code, using LAK, a meta-GGA functional, with spin. DFT starts from a learned potential's guess (PET-MAD or PET-OMat) where that lies near the starting structure, and from the starting structure too where the guess goes far. A few collinear magnetic orders are tried wherever a moment survives, and the relaxation keeps the starting symmetry unless such an order lowers it. All this is at 0 K, for perfectly ordered crystals, without zero-point energy, spin–orbit coupling, a Hubbard U or long-range dispersion forces. VASP gives the energies, forces and stresses, and our own optimiser moves the atoms and the cell, with the stress corrected for the finite cutoff."}, "caution": "Some of these results are doubtful; see the notes after them.", "values": {"volume_Å3_per_atom": 28.35, "density_g_per_cm3": 4.64, "formation_energy_eV_per_atom": -0.685, "band_gap_eV": 2.23, "least_direct_gap_eV": 2.32, "magnetic_order": "none"}, "structure": {"cell": {"a": 7.779, "b": 6.82, "c": 13.355, "beta": 106.21}, "sites": [["Ga", "2a", 0, 0.0594, 0], ["Ga", "2a", 0.2455, 0.4231, 0.507], ["Ga", "2a", 0.3675, 0.2484, 0.2414], ["Ga", "2a", 0.4993, 0.0723, 0.0009], ["Sn", "2a", 0.8389, 0.365, 0.1865], ["Se", "2a", 0.0879, 0.0642, 0.1912], ["Se", "2a", 0.2117, 0.2446, 0.9255], ["Se", "2a", 0.3689, 0.4167, 0.6916], ["Se", "2a", 0.4778, 0.265, 0.4356], ["Se", "2a", 0.6004, 0.0574, 0.192], ["Se", "2a", 0.7299, 0.2612, 0.9554], ["Se", "2a", 0.9568, 0.2726, 0.4368]], "relaxed_in": "LAK", "starting_structure": "a measured one from the Crystallography Open Database", "before_relaxation": {"space_group": "Pc", "cell": {"a": 7.577, "b": 6.666, "c": 13.023, "beta": 106.68}, "sites": [["Ga", "2a", 0, 0.0616, 0], ["Ga", "2a", 0.2491, 0.4235, 0.5075], ["Ga", "2a", 0.3723, 0.2482, 0.2421], ["Ga", "2a", 0.5039, 0.0732, 0.0023], ["Sn", "2a", 0.8464, 0.3718, 0.1912], ["Se", "2a", 0.09, 0.0601, 0.1941], ["Se", "2a", 0.2121, 0.2449, 0.9241], ["Se", "2a", 0.3688, 0.412, 0.6948], ["Se", "2a", 0.4854, 0.2689, 0.439], ["Se", "2a", 0.6092, 0.056, 0.1958], ["Se", "2a", 0.7288, 0.2666, 0.9505], ["Se", "2a", 0.9546, 0.2755, 0.4351]]}}, "measured": ["Measured at an unlisted temperature: a = 7.577 Å, b = 6.666 Å, c = 13.023 Å and β = 106.68° (Luo et al., Chemistry of Materials, 2014; COD 4001921). The relaxed volume is 8.0% larger. In the measured cell, the relaxed fractional coordinates put every atom within 0.09 Å of its measured place."], "notes_on_the_results": {"notes": ["Relaxed Ga₄SnSe₇: space group Pc, 24 atoms in the primitive cell, 28.35 Å³ per atom, 4.64 g/cm³", "Neighbours: Ga1, Ga2, Ga3 and Ga4 have 4 Se at 2.38 to 2.51 Å [GaSe₄ tetrahedron, angles 103 to 119°]. Sn has 4 Se (2 at 2.81, 1 at 3.05 and 1 at 3.27 Å) [SnSe₄, all to one side, with angles of 80 to 155°]. Se1, Se5 and Se6 have 2 Ga at 2.42 to 2.47 Å (102 to 107° apart) and 1 Sn at 2.81 to 3.05 Å. Se2 and Se4 have 3 Ga at 2.45 to 2.51 Å. Se3 has 2 Ga at 2.38 Å (104° apart). Se7 has 2 Ga at 2.41 Å (104° apart) and 1 Sn at 3.27 Å. The shortest Ga–Sn distance is 3.67 Å and Ga–Ga 3.75 Å.", "Formation energy: −0.685 eV per atom, from α-Ga (space group Cmce), grey Sn (space group Fd-3m) and trigonal Se (space group P3_121).", "Magnetism: no moments survive from a start with parallel spins.", "Band gap (LAK): 2.23 eV, indirect, from a point near k = (0.42, 0, −0.08) to Γ. The least direct gap is 2.32 eV, at Γ. Here k is in the reciprocal axes of the conventional cell.", "With the PAW file Sn_sv_GW, LAK's forces can be rough on this run's grid, so the atoms' positions and the cell may be slightly off, and with them the gap and its edges' k-points."], "on_the_method": {"caveats": ["With the PAW file Sn_sv_GW, LAK's forces can be rough on this run's grid, so the atoms' positions and the cell may be slightly off, and with them the gap and its edges' k-points."]}}, "run_times": {"this_calculation": ["The learned potential PET-MAD, first guess at the structure, which DFT may not use (24 atoms): 11 s on 4 vCPUs (AMD EPYC).", "VASP, LAK single point, 2 runs (24 atoms): 7.5 min (12 k-points, spin-polarised, light settings) and 9.5 min (36 k-points) on 16 vCPUs (AMD EPYC).", "The learned potential PET-OMat, finite-difference Hessian to precondition DFT's relaxation (24 atoms): 10 s on 4 vCPUs (AMD EPYC).", "VASP, LAK relaxation (24 atoms, 12 k-points, 21 steps): 56 min on 16 vCPUs (AMD EPYC).", "VASP, LAK single point with band energies (24 atoms, 18 k-points, bands at 81 k-points): 33 min on 16 vCPUs (AMD EPYC).", "Together these used 28 vCPU-hours."]}}